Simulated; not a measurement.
{"formula": "LiBaTiF6", "space_group": "C2/c", "property": "refractive index and optical absorption", "method": {"name": "r²SCAN+U by independent particles, moved to HSE06's gap, without excitons, local fields, phonons or spin–orbit coupling", "program": "dft", "known_error": "We have no test on magnets, and in our tests on 54 other crystals with direct gaps over 1.2 eV, it missed the refractive index measured below the gap by 3% on average."}, "notes": ["In a magnet one shift for all transitions is crude, and those within an ion's own shell, which colour many such crystals, are missing.", "The onsets share the error of HSE06's gap. In our tests on 44 magnetic insulators of 3d metals, HSE06 missed the measured gap, mostly an edge of absorption, by 0.7 eV on average, and was usually too wide.", "Coordinates of k are in the reciprocal axes of the conventional cell.", "The remaining notes are on the crystal's structure and ground state.", "In our tests on five chlorides and bromides, the gap in r²SCAN with a U was up to 1.5 eV too narrow. We have tested no fluoride, whose gap may be several eV too narrow.", "r²SCAN+U can choose the wrong magnetic order, or give one to a crystal that really has none.", "A U can give moments to a compound with one d electron that really has none, as it does the metal SrVO₃, and VO₂, whose ions really pair.", "With a U, an order of the d orbitals can distort a crystal far more than it really does."], "caution": "Some of these results are doubtful; see the notes after them.", "values": {"refractive_index_at_long_wavelengths": 1.47, "electronic_permittivity": 2.16, "refractive_index_at_589_nm": 1.48, "refractive_index_at_589_nm_by_polarisation": {"at 15° from a": 1.47, "along b": 1.48, "at 15° from c": 1.49}, "birefringence_at_long_wavelengths": 0.012, "birefringence_at_589_nm": 0.012, "abbe_number": 76, "onset_of_direct_absorption_at_1_per_μm_eV": 8.06, "onset_above_band_gap_eV": 4.71, "onset_of_direct_absorption_at_10_per_μm_eV": 8.29, "direct_absorption_at_589_nm_per_μm": 0, "efficiency_of_an_ideal_solar_cell_0.5_μm_thick_by_direct_absorption_percent": 0.1}, "structure": {"cell": {"a": 5.296, "b": 9.241, "c": 11.124, "beta": 90.08}, "sites": [["Li", "4e", 0, 0.3291, 0.25], ["Ba", "4a", 0, 0, 0], ["Ti", "4e", 0, 0.6645, 0.25], ["F", "8f", 0.1188, 0.4978, 0.8496], ["F", "8f", 0.1771, 0.1905, 0.8489], ["F", "8f", 0.1907, 0.1879, 0.3515]], "relaxed_in": "r²SCAN+U (U = 1.4 eV on Ti)", "starting_structure": "a calculated one from the Alexandria database"}, "ground_state": {"method": "r²SCAN+U", "program": "dft", "energy_above_hull_meV_per_atom": 21, "magnetic_order": "ferromagnetic", "kind_of_order_is_decided_in_this_method": false}, "notes_on_the_results": {"notes": ["Every transition is moved up by 1.29 eV, which makes the least direct gap 3.36 eV, as in HSE06. That is also its band gap, to within 0.02 eV.", "The transition across r²SCAN+U's least direct gap, at the zone-boundary point k = (0, 1, 0), is forbidden or nearly so: its Kane energy 2|p|²/m is under 0.01 eV. No transition at that point up to 3.0 eV higher has a mean Kane energy of 1 eV.", "Direct absorption that is under 1 per μm, but can still matter in a thick piece, begins at the least direct gap of 3.36 eV.", "Some polarisation reaches 1 per μm at 6.42 eV, but from 6.49 to 8.05 eV none does, and only at 8.07 eV do they all. The first polarisation lies at 27° from a and the last at 40° from a, 67° apart. In between, the strongest absorption falls back to 0.14 per μm, at 7.14 eV.", "Up to 10 eV, the mean ε₂, smoothed by 0.1 eV, has peaks of 1.0 at 8.6 eV and 1.0 at 9.3 eV.", "A weaker band lies below the main absorption, and the onset at 1 per μm may be either's.", "The remaining notes are on the crystal's structure and ground state.", "The crystal's relaxation began in space group P-31c with 18 atoms in the primitive cell, and didn't keep that symmetry.", "The magnetic order is undecided, since the lowest states are too close to rank with confidence."]}, "run_times": {"this_property": ["HSE06 single point with band energies (18 atoms, 30 k-points, bands at 6 k-points, spin-polarised): 89 s on 16 vCPUs (Intel Xeon).", "r²SCAN+U single point with independent-particle optics (18 atoms, 147 k-points, 146 bands, k·p interpolation between the k-points, spin-polarised): 2.0 min on 16 vCPUs (Intel Xeon).", "r²SCAN+U single point with independent-particle optics (18 atoms, 147 k-points, 1 k-point for the optics, 47 empty bands, spin-polarised): 74 s on 16 vCPUs (Intel Xeon).", "Together these used 75 vCPU-minutes."]}}